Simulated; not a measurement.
{"material": "amorphous Sr₀.₆Ta₀.₄O₁.₆ on Si", "family": "amorphous insulators on silicon, germanium and other cubic channels", "design": {"channel": "Si", "host": "Sr", "guest": "Ta", "share": 0.4, "nitrogen": 0}, "what": "one cell of amorphous Sr₀.₆Ta₀.₄O₁.₆", "formula": "Sr24Ta16O64", "method": "Quenched from the melt with the learned potential PET-MAD, which also gave the vibrations, and relaxed with its cell in r²SCAN (our DFT code). The gap with vibrations is from one snapshot, so its difference from the gap at rest is noisy. A gap is at Γ. It passes over one filled level for every 20 anions, and up to as many empty ones that are spread over fewer than ten atoms. The optical permittivity is from r²SCAN in VASP.", "check_against_measurements": {"summary": "This method failed its check, against internal photoemission from one group on 12 channels and photoemission from seven groups on silicon. Between channels, a change in the insulator's conduction edge over the channel's valence edge was 0.68 eV off (root mean square), where 0.5 was allowed and predicting no change gives 0.70. A change of insulator was 0.69 eV off for electrons, against 0.64, and 0.87 for holes, against 0.92. Without silica, both were about twice as far off as predicting no change. Against internal photoemission, the conduction edges of insulators other than silica lay 0.5 eV too low on silicon, on average, and 0.5 eV too high on germanium. Barriers for holes were 0.7 eV too high on average, and Al₂O₃'s and HfO₂'s on silicon 0.9 to 2.3 eV too high. Nine of the alloy channels weren't compared, SiGe among them. The channel's gap, which the barrier for electrons subtracts, is unchecked, as are the density, the permittivity and the bonds.", "properties": {}}, "caveats": ["By our own rule, a cell is partly crystallised if its cations' strongest Bragg peak is over half a perfect crystal's. Glassy ones have 0.15 to 0.4 of it, and some lie between.", "The hybrid's gaps of these glasses can miss those of real films by about 2 eV either way. Silica's is 9.9 eV against a measured 8.9 (Afanas'ev and Stesmans, 2000)."], "quench_ps": 13.8, "partly_crystallised": false, "density_g_cm3": 5.658, "optical_permittivity_zz": 3.269, "gap_ev": {"r2scan": 3.931, "hse06": 4.954, "dielectric_dependent_pbe0": 6.196, "dielectric_dependent_pbe0_with_vibrations": 5.918}, "cations": {"Sr": {"anions_around": 6.167, "median_bond_angstrom": 2.538}, "Ta": {"anions_around": 5.312, "median_bond_angstrom": 1.949}}, "largest_force_left_ev_angstrom": 0.047, "structure_from_learned_potential": {"lattice_angstrom": [[12.114, 0.0, 0.0], [0.0, 12.114, 0.0], [0.0, 0.0, 12.114]], "sites_fractional": [["O", 0.2245, 0.2202, 0.7164], ["O", 0.6968, 0.3942, 0.7315], ["Sr", 0.7107, 0.9393, 0.3433], ["O", 0.0621, 0.9489, 0.1369], ["Sr", 0.081, 0.5555, 0.1534], ["Ta", 0.2568, 0.2072, 0.868], ["O", 0.0188, 0.2475, 0.2299], ["O", 0.786, 0.6466, 0.0956], ["Ta", 0.0334, 0.3485, 0.3599], ["O", 0.7314, 0.9685, 0.1558], ["O", 0.1089, 0.8323, 0.4134], ["Ta", 0.637, 0.7731, 0.765], ["Sr", 0.2898, 0.2559, 0.4092], ["O", 0.6327, 0.5216, 0.2161], ["O", 0.1005, 0.9913, 0.6077], ["Sr", 0.8579, 0.3218, 0.1455], ["Sr", 0.4569, 0.8104, 0.4883], ["O", 0.6923, 0.7514, 0.4014], ["Ta", 0.433, 0.6832, 0.8796], ["O", 0.1739, 0.3962, 0.3086], ["Sr", 0.7765, 0.5569, 0.8403], ["Ta", 0.5856, 0.3163, 0.6452], ["Sr", 0.3979, 0.7319, 0.1637], ["Sr", 0.0305, 0.1849, 0.6406], ["O", 0.8444, 0.6149, 0.5019], ["Ta", 0.9939, 0.8148, 0.1076], ["O", 0.4987, 0.9689, 0.3554], ["O", 0.4668, 0.3838, 0.7185], ["Ta", 0.4862, 0.0938, 0.4757], ["O", 0.0802, 0.8943, 0.8829], ["O", 0.6083, 0.197, 0.9626], ["Ta", 0.0322, 0.4306, 0.8743], ["O", 0.4872, 0.8216, 0.8117], ["Sr", 0.2358, 0.9421, 0.0079], ["O", 0.5078, 0.0792, 0.1264], ["O", 0.4703, 0.2333, 0.5492], ["Ta", 0.3191, 0.5485, 0.3582], ["Sr", 0.3028, 0.0289, 0.6628], ["O", 0.0279, 0.3974, 0.0263], ["O", 0.4647, 0.179, 0.3314], ["O", 0.3344, 0.3049, 0.9559], ["Sr", 0.8046, 0.6125, 0.296], ["Sr", 0.1874, 0.2811, 0.1269], ["O", 0.9856, 0.575, 0.8618], ["Sr", 0.293, 0.4629, 0.6695], ["O", 0.0188, 0.4178, 0.5042], ["O", 0.2883, 0.8407, 0.5927], ["Sr", 0.9716, 0.0496, 0.9566], ["O", 0.9658, 0.4862, 0.2905], ["O", 0.8703, 0.8578, 0.0176], ["O", 0.6394, 0.9663, 0.9771], ["O", 0.8147, 0.157, 0.0269], ["Ta", 0.4092, 0.049, 0.2376], ["Sr", 0.535, 0.0369, 0.8313], ["O", 0.6925, 0.9157, 0.7664], ["O", 0.4189, 0.6633, 0.3618], ["O", 0.8948, 0.0767, 0.769], ["O", 0.2727, 0.1311, 0.2299], ["O", 0.3325, 0.068, 0.4726], ["Ta", 0.796, 0.1916, 0.4188], ["O", 0.6884, 0.2117, 0.2046], ["O", 0.4889, 0.5992, 0.01], ["O", 0.8725, 0.0739, 0.3652], ["Sr", 0.0769, 0.0501, 0.3218], ["Sr", 0.5765, 0.3464, 0.3223], ["O", 0.8418, 0.3254, 0.3561], ["O", 0.3362, 0.0745, 0.8632], ["O", 0.1396, 0.1663, 0.9575], ["O", 0.0957, 0.7216, 0.0456], ["O", 0.2592, 0.5906, 0.2216], ["Sr", 0.9263, 0.8748, 0.7497], ["O", 0.2386, 0.56, 0.4903], ["Sr", 0.5159, 0.3849, 0.9159], ["Sr", 0.8364, 0.4219, 0.5769], ["O", 0.6039, 0.7612, 0.1242], ["Sr", 0.1466, 0.711, 0.8468], ["O", 0.3329, 0.7664, 0.9672], ["Sr", 0.7417, 0.0404, 0.6292], ["O", 0.6247, 0.1828, 0.7144], ["O", 0.9357, 0.3504, 0.7848], ["O", 0.4006, 0.4195, 0.3625], ["Ta", 0.644, 0.5902, 0.082], ["O", 0.0887, 0.2171, 0.4402], ["O", 0.9585, 0.7385, 0.2334], ["Ta", 0.7569, 0.7381, 0.5421], ["O", 0.8458, 0.2086, 0.5607], ["O", 0.6576, 0.3537, 0.5089], ["O", 0.1731, 0.4208, 0.8226], ["O", 0.3431, 0.9193, 0.1839], ["Ta", 0.139, 0.8504, 0.5598], ["O", 0.6982, 0.7483, 0.9182], ["O", 0.6588, 0.1155, 0.4456], ["Sr", 0.7788, 0.231, 0.8382], ["O", 0.569, 0.6252, 0.8046], ["O", 0.6071, 0.7555, 0.606], ["Sr", 0.0444, 0.6153, 0.4591], ["O", 0.3284, 0.6153, 0.7942], ["O", 0.8282, 0.8722, 0.5451], ["O", 0.7814, 0.7075, 0.709], ["Ta", 0.6708, 0.1167, 0.0827], ["O", 0.6836, 0.4679, 0.9937], ["O", 0.0627, 0.7437, 0.6417], ["Ta", 0.7082, 0.8491, 0.0452], ["O", 0.5113, 0.9999, 0.5985]]}, "structure_after_r2scan": {"lattice_angstrom": [[12.332, -0.04, 0.038], [-0.04, 11.895, 0.113], [0.038, 0.113, 12.049]], "sites_fractional": [["O", 0.2216, 0.2303, 0.7026], ["O", 0.6985, 0.3808, 0.7184], ["Sr", 0.7158, 0.9239, 0.337], ["O", 0.0688, 0.9644, 0.1334], ["Sr", 0.0973, 0.5945, 0.1878], ["Ta", 0.2483, 0.2176, 0.8591], ["O", 0.0216, 0.2646, 0.2378], ["O", 0.7473, 0.6975, 0.1065], ["Ta", 0.0541, 0.3538, 0.3651], ["O", 0.7038, 0.9458, 0.149], ["O", 0.1174, 0.7814, 0.4363], ["Ta", 0.639, 0.7562, 0.7557], ["Sr", 0.3091, 0.2578, 0.4128], ["O", 0.6157, 0.5458, 0.2162], ["O", 0.0982, 0.0047, 0.5612], ["Sr", 0.8621, 0.3185, 0.1304], ["Sr", 0.4386, 0.8083, 0.5201], ["O", 0.6942, 0.7329, 0.3875], ["Ta", 0.4386, 0.6856, 0.9029], ["O", 0.1911, 0.407, 0.3196], ["Sr", 0.7825, 0.5362, 0.8335], ["Ta", 0.5771, 0.3047, 0.6428], ["Sr", 0.4107, 0.7408, 0.1856], ["Sr", 0.0289, 0.1954, 0.6167], ["O", 0.8477, 0.6087, 0.4908], ["Ta", 0.0107, 0.8337, 0.0748], ["O", 0.5131, 0.9567, 0.3576], ["O", 0.4671, 0.3778, 0.7205], ["Ta", 0.5047, 0.0826, 0.4693], ["O", 0.0596, 0.8912, 0.9123], ["O", 0.604, 0.2114, 0.9798], ["Ta", 0.0329, 0.4413, 0.9086], ["O", 0.4909, 0.8047, 0.7979], ["Sr", 0.2462, 0.9633, 0.0228], ["O", 0.5047, 0.0691, 0.136], ["O", 0.4576, 0.21, 0.5601], ["Ta", 0.3239, 0.5489, 0.3754], ["Sr", 0.2979, 0.056, 0.6333], ["O", 0.0594, 0.4381, 0.0597], ["O", 0.4808, 0.1827, 0.3346], ["O", 0.3354, 0.3106, 0.9417], ["Sr", 0.8173, 0.6162, 0.282], ["Sr", 0.2035, 0.3015, 0.1251], ["O", 0.0008, 0.5839, 0.8583], ["Sr", 0.2907, 0.4535, 0.6917], ["O", 0.0108, 0.3908, 0.5197], ["O", 0.268, 0.8482, 0.6259], ["Sr", 0.971, 0.0717, 0.9515], ["O", 0.9834, 0.4964, 0.321], ["O", 0.8695, 0.8772, 0.0083], ["O", 0.6551, 0.9838, 0.9555], ["O", 0.8067, 0.1489, 0.0343], ["Ta", 0.404, 0.0484, 0.254], ["Sr", 0.5242, 0.0152, 0.8103], ["O", 0.6828, 0.9052, 0.7375], ["O", 0.4176, 0.6691, 0.3864], ["O", 0.8977, 0.0855, 0.7644], ["O", 0.2826, 0.1454, 0.2251], ["O", 0.3472, 0.0503, 0.432], ["Ta", 0.7849, 0.1847, 0.374], ["O", 0.6928, 0.1821, 0.2218], ["O", 0.4722, 0.5734, 0.0263], ["O", 0.8752, 0.076, 0.3247], ["Sr", 0.08, 0.0578, 0.319], ["Sr", 0.5818, 0.3581, 0.3063], ["O", 0.7996, 0.3394, 0.3295], ["O", 0.3253, 0.0811, 0.8479], ["O", 0.1443, 0.1719, 0.9645], ["O", 0.1242, 0.7337, 0.0471], ["O", 0.2792, 0.5986, 0.2344], ["Sr", 0.8984, 0.8518, 0.7862], ["O", 0.2428, 0.5438, 0.5113], ["Sr", 0.5157, 0.3912, 0.9166], ["Sr", 0.8123, 0.4101, 0.5334], ["O", 0.5686, 0.7609, 0.0356], ["Sr", 0.1642, 0.7289, 0.8507], ["O", 0.3442, 0.7839, 0.9732], ["Sr", 0.7654, 0.0435, 0.6209], ["O", 0.6245, 0.1674, 0.7082], ["O", 0.9039, 0.3614, 0.8951], ["O", 0.4127, 0.4258, 0.3695], ["Ta", 0.6272, 0.598, 0.0744], ["O", 0.1159, 0.2179, 0.4353], ["O", 0.9559, 0.7446, 0.1927], ["Ta", 0.7529, 0.726, 0.5306], ["O", 0.8481, 0.2059, 0.5149], ["O", 0.6291, 0.3492, 0.5021], ["O", 0.1508, 0.3836, 0.8327], ["O", 0.3324, 0.9207, 0.2021], ["Ta", 0.1282, 0.8513, 0.5693], ["O", 0.739, 0.7602, 0.8869], ["O", 0.6661, 0.0978, 0.446], ["Sr", 0.7635, 0.2203, 0.8439], ["O", 0.5841, 0.6175, 0.8417], ["O", 0.6042, 0.7289, 0.5988], ["Sr", 0.044, 0.5966, 0.5069], ["O", 0.337, 0.6078, 0.8215], ["O", 0.8173, 0.866, 0.5279], ["O", 0.7772, 0.6843, 0.694], ["Ta", 0.6604, 0.1057, 0.0825], ["O", 0.6946, 0.4755, 0.0075], ["O", 0.0473, 0.7631, 0.67], ["Ta", 0.7118, 0.8468, 0.0241], ["O", 0.4934, 0.9891, 0.598]]}, "run_times": ["r²SCAN and HSE06 on the channel's crystal in our DFT code (8 atoms): 26 s on 16 vCPUs (Intel Xeon).", "melt, quench and vibrations of the glass with PET-MAD, 6 runs (104 atoms): 2,223 to 2,954 s each on 4 vCPUs (AMD EPYC).", "r²SCAN relaxation of the glass in our DFT code, 6 runs (104 atoms): 167 to 684 s each on 16 vCPUs (AMD EPYC).", "levels of the glass in our DFT code, once with HSE06 and twice with dielectric-dependent PBE0, 6 runs (104 atoms): 292 to 450 s each on 16 vCPUs (AMD EPYC).", "melt and quench of the insulator on the channel with PET-MAD, 10 runs (208 atoms): 843 to 2,215 s each on 16 vCPUs (AMD EPYC, Intel Xeon).", "r²SCAN relaxation of the stack in our DFT code, 10 runs (208 atoms): 135 to 441 s each on 16 vCPUs (AMD EPYC, Intel Xeon)."]}